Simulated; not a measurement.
{"formula": "CoPd2Pt", "space_group": "P4mm", "property": "orbital make-up of the electronic states", "method": {"name": "r²SCAN, with Löwdin's projections of the states", "program": "our DFT code", "known_error": "In our tests on 61 crystals, our DFT code and VASP agreed within 0.05 eV on a centre and 1 point on a share nine times in ten, but another choice of orbitals often changes a share by 10 to 60% of itself, and typically moves a centre by 0.1 eV, or by 0.3 for an early metal's d and 0.7 for a metal's p."}, "notes": ["Our DFT code projects the states on free atoms' orbitals, made orthogonal by Löwdin's method, and our own script averages over energy, so counts and shares are approximate.", "A shell's centre is the mean energy of the middle 80% of its filled states, over all its element's atoms, and its marks are the means around their 10% and 90% points. Its count includes its share of the bonds, so a formally empty shell has one too.", "Energies are from the Fermi level, and states are counted down to −12 eV. A shell may have gaps between its marks, so its centre is a mean and needn't be a level. Weight in a distant band can pull a mark far out, and the centre too.", "Densities of states are of both spins, and are converged to about 5%, except beside narrow peaks and in dips. Those at the Fermi level are averaged over about 0.1 eV, so beside a steep edge they take in its tail.", "The rest of the states lies in shells that aren't named, such as most elements' outer s, or in no orbital, as between the atoms. Most metals' empty p shells aren't projected on, so their neighbours' counts and shares take in part of that weight.", "These states are calculated without spin–orbit coupling, which would split Pt 5d.", "The remaining notes are on the crystal's structure and ground state.", "r²SCAN puts the magnetic metals Cr, Fe and Co too low in energy beside many of their compounds, so one that has been made can seem unstable, most of all where that element is among its competing phases.", "r²SCAN can give a metal moments that are too large, or that the real one lacks, and can choose the wrong order."], "values": {"filled_shells": {"Co 3d": {"electrons_per_atom": 7.6, "centre_eV": -2.85, "lower_mark_eV": -5.1, "upper_mark_eV": -0.6}, "Pd 4d": {"electrons_per_atom": 9.3, "centre_eV": -2.75, "lower_mark_eV": -4.9, "upper_mark_eV": -0.7}, "Pt 5d": {"electrons_per_atom": 9.0, "centre_eV": -3.48, "lower_mark_eV": -5.8, "upper_mark_eV": -0.9}}, "states_at_the_fermi_level_per_eV_per_atom": 0.87, "mean_states_per_eV_per_atom_in_ranges_from_the_fermi_level": {"−1.5 to 0 eV": 1.47, "−0.3 to 0 eV": 0.93, "0 to 0.3 eV": 0.86, "0 to 1.5 eV": 0.7}, "shares_at_the_fermi_level_percent": {"Co 3d": 42, "Pd 4d": 31, "Pt 5d": 14, "the rest": 13}, "states_at_the_fermi_level_per_eV_per_atom_of_its_element": {"Co 3d": 1.46, "Pd 4d": 0.54, "Pt 5d": 0.5}}, "structure": {"cell": {"a": 2.713, "c": 7.678}, "sites": [["Co", "1a", 0, 0, 0], ["Pd", "1a", 0, 0, 0.4997], ["Pd", "1b", 0.5, 0.5, 0.2325], ["Pt", "1b", 0.5, 0.5, 0.7695]], "relaxed_in": "r²SCAN", "starting_structure": "a calculated one from the Alexandria database"}, "ground_state": {"method": "r²SCAN", "program": "our DFT code", "energy_above_hull_meV_per_atom": 5, "magnetic_order": "ferromagnetic"}, "notes_on_the_results": {"notes": ["Within 1.5 eV of the Fermi level the density of states, per eV and atom and averaged over about 0.1 eV, is highest (1.84) at −1.45 eV. Within 1.5 eV of the Fermi level it is lowest (0.29) at the upper end of that range."]}, "run_times": {"this_property": ["Our DFT code, r²SCAN single point with density of states (4 atoms, 845 k-points, 5,184-point k-mesh for the density of states, spin-polarised): 91 s on 4 vCPUs (AMD EPYC)."]}}